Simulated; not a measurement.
{"formula": "Gd3BiO4I4", "space_group": "Amm2", "property": "electric field gradients and quadrupole couplings", "method": {"name": "r²SCAN+rVV10", "program": "dft", "known_error": "In our tests on 74 crystals, none a known magnet or with a U, 83 quadrupole couplings lay typically 10% from the measured ones, but small ones can be far off, and in four salts with nearly degenerate d orbitals Fe's Mössbauer splittings were mostly 1.6 to 3 times too large."}, "notes": ["The gradients are for atoms at rest. Vzz is the tensor's principal value of largest size. A coupling is the size of eQVzz/h, for the isotope's tabulated quadrupole moment Q (Stone, IAEA, INDC(NDS)-0833, 2021, and for Bi arXiv:2503.19488). A site's number counts its element's sites in the structure's order. The gradients are calculated with harder PAW data than usual, which can change the gradients at elements other than Bi by about a tenth.", "Spin–orbit coupling is left out, which can move the gradients at and beside Gd, Bi and I. In our tests it moved some heavy elements' by next to nothing, and Bi's in Bi₂Se₃ by over half.", "The gradient at Gd1 and Gd2 is less sure than the known error says: in our tests on three metals, Gd's was 0.4 to 1.6 times the measured one.", "The gradients are those of the magnetic state, whose order, uneven filling of the orbitals or slight distortion can give a site a gradient or an asymmetry that the structure's symmetry forbids. Where it makes a site's atoms differ, the largest is given. An NQR line leaves out the hyperfine field of that order, which would split it.", "The remaining notes are on the crystal's structure and ground state.", "Without spin–orbit coupling, a wide gap in r²SCAN+rVV10 of an oxide of Bi is typically within about 10% of the measured edge of absorption.", "With spin–orbit coupling a gap in r²SCAN+rVV10 is usually too narrow, so it needn't be nearer the real one than the gap without.", "r²SCAN+rVV10 can choose the wrong magnetic order, or give one to a crystal that really has none."], "caution": "Some of these results are doubtful; see the notes after them.", "values": {"sites": {"Gd1": {"Vzz_1e21_V_per_m2": 13.5, "asymmetry": 0.13, "isotope": "155Gd", "quadrupole_coupling_size_MHz": 415, "highest_NQR_line_MHz": 208}, "Gd2": {"Vzz_1e21_V_per_m2": 14.9, "asymmetry": 0.0, "isotope": "155Gd", "quadrupole_coupling_size_MHz": 457, "highest_NQR_line_MHz": 229}, "Bi": {"Vzz_1e21_V_per_m2": -10.9, "asymmetry": 0.12, "Vzz_axis": "along c", "isotope": "209Bi", "quadrupole_coupling_size_MHz": 112, "highest_NQR_line_MHz": 18.6}, "O1": {"Vzz_1e21_V_per_m2": 0.57, "asymmetry": 0.49, "isotope": "17O", "quadrupole_coupling_size_MHz": 0.35, "highest_NQR_line_MHz": 0.101}, "O2": {"Vzz_1e21_V_per_m2": 4.15, "asymmetry": 0.87, "isotope": "17O", "quadrupole_coupling_size_MHz": 2.57, "highest_NQR_line_MHz": 0.694}, "O3": {"Vzz_1e21_V_per_m2": 3.73, "asymmetry": 0.17, "isotope": "17O", "quadrupole_coupling_size_MHz": 2.31, "highest_NQR_line_MHz": 0.689}, "I1": {"Vzz_1e21_V_per_m2": -5.12, "asymmetry": 0.02, "isotope": "127I", "quadrupole_coupling_size_MHz": 85.1, "highest_NQR_line_MHz": 25.5}, "I2": {"Vzz_1e21_V_per_m2": -6.85, "asymmetry": 0.11, "isotope": "127I", "quadrupole_coupling_size_MHz": 114, "highest_NQR_line_MHz": 34.1}, "I3": {"Vzz_1e21_V_per_m2": -2.42, "asymmetry": 0.01, "isotope": "127I", "quadrupole_coupling_size_MHz": 40.2, "highest_NQR_line_MHz": 12.1}}}, "structure": {"cell": {"a": 3.966, "b": 7.95, "c": 18.392}, "sites": [["Gd", "2a", 0, 0, 0], ["Gd", "4e", 0.5, 0.2484, 0.1241], ["Bi", "2a", 0, 0, 0.4988], ["O", "2b", 0.5, 0, 0.063], ["O", "2b", 0.5, 0, 0.5629], ["O", "4d", 0, 0.2482, 0.5627], ["I", "2a", 0, 0, 0.2254], ["I", "2a", 0, 0, 0.7244], ["I", "4e", 0.5, 0.2404, 0.8978]], "relaxed_in": "r²SCAN+rVV10", "starting_structure": "a calculated one, made by putting other elements into a structure from the Materials Project or the Crystallography Open Database and relaxing it with the learned potential PET-OMat"}, "ground_state": {"method": "r²SCAN+rVV10", "program": "dft", "energy_above_hull_meV_per_atom": 5, "magnetic_order": "antiferromagnetic", "kind_of_order_is_decided_in_this_method": false}, "notes_on_the_results": {"notes": ["By Löwdin's projections, Bi's p orbital along the axis of Vzz holds 0.63 electrons, and the two across it 0.57 each on average. These counts move charge from anions to cations, so they compare only between sites with like neighbours, and to about 0.03 electron. In our tests an imbalance of under 0.2 electron followed the gradient poorly.", "Where the asymmetry is near 1, Vzz's sign and axis say little.", "The remaining notes are on the crystal's structure and ground state.", "The magnetic order is undecided, since the lowest states are too close to rank with confidence.", "The gap depends on the order: in r²SCAN+rVV10 and on the same k-points, another state, with a net moment of 7.0 μB per formula unit, has a gap that is 0.07 eV narrower.", "The ground state's band edges weren't searched for again with spin–orbit coupling, so its gap with that may be too wide."]}, "run_times": {"this_property": ["r²SCAN+rVV10 single point with electric field gradients (24 atoms, 60 k-points, spin-polarised, 800 eV cutoff): 7.6 min on 16 vCPUs (Intel Xeon).", "r²SCAN+rVV10 single point (24 atoms, 60 k-points, spin-polarised): 85 s on 16 vCPUs (AMD EPYC).", "Together these used 2.4 vCPU-hours."]}}